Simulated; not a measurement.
{"formula": "TmFe2O4", "space_group": "C2/m", "property": "Bader charges", "method": {"name": "r²SCAN+U (U = 2.5 eV on Fe), with Bader's analysis of the density", "program": "our DFT code", "known_error": "In our tests on ten compounds of lanthanides with 4f in the core, our DFT code's charge on the lanthanide was 0.03 to 0.08 e higher than VASP's, and no other element's differed by more."}, "notes": ["Sites are numbered by element in the order of the structure's list, and are given only where an element's atoms differ by 0.05 e or more.", "A Bader charge is not an oxidation state: in a salt it's usually smaller, and in an alloy it also counts how the atoms share the space.", "Our own script averages the atoms' charges, and gives any maximum of the density on a bond between two like atoms of a non-metal or metalloid to those atoms.", "Electrons between the atoms, as in an electride, count as an atom's unless the density has a maximum there.", "The remaining notes are on the crystal's structure and ground state.", "Tm is calculated as trivalent, with its 4f electrons held in the core, so their moment and levels are left out. Its PAW file is pslibrary's, regenerated with an added f projector that was set by agreement with VASP.", "r²SCAN+U can choose the wrong magnetic order, or give one to a crystal that really has none.", "With a U, an order of the d orbitals can distort a crystal far more than it really does."], "caution": "The crystal's structure or ground state is in some doubt; see the notes after the results.", "values": {"mean_charges_e": {"Tm": 2.21, "Fe": 1.66, "O": -1.38}, "charges_of_unlike_sites_e": {"O1": -1.35, "O2": -1.42}, "mean_basin_volumes_Å3": {"Tm": 12.3, "Fe": 9.7, "O": 13.6}}, "structure": {"cell": {"a": 5.997, "b": 3.463, "c": 8.525, "beta": 103.19}, "sites": [["Tm", "2a", 0, 0, 0], ["Fe", "4i", 0.2152, 0, 0.6416], ["O", "4i", 0.129, 0, 0.3843], ["O", "4i", 0.2938, 0, 0.8776]], "relaxed_in": "r²SCAN+U (U = 2.5 eV on Fe)", "starting_structure": "a calculated one from the Materials Project"}, "ground_state": {"method": "r²SCAN+U", "program": "our DFT code", "energy_above_hull_meV_per_atom": 56, "magnetic_order_without_4f_moments": "antiferromagnetic"}, "notes_on_the_results": {"notes": ["The remaining notes are on the crystal's structure and ground state.", "The crystal's structure is within 0.1 Å of space group R-3m.", "The crystal's relaxation began in space group R-3m with 7 atoms in the primitive cell, and didn't keep that symmetry.", "Another structure of this formula, one built by analogy with a form of YFe₂O₄, in space group C2/m, lies 30 meV per atom below the crystal.", "The lowest calculated mixture of competing phases rests on the fitted energy of Fe, with which that metal's compounds are usually off by 0.1 eV for each of its atoms, and seldom by over 0.3. Alloys and other metal-rich compounds of Fe are left out in r²SCAN+U, and one of them might lower the mixture.", "The crystal comes out as a metal with its U, which suits insulators: a U favours moments, and an order of charges or orbitals that would open a gap can be missed."]}, "run_times": {"this_property": ["Our DFT code, r²SCAN+U single point with Bader charges (14 atoms, 576 k-points, spin-polarised): 85 s on 16 vCPUs (AMD EPYC)."]}}